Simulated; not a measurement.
{"formula": "TaPd2Cu", "space_group": "Pmmn", "property": "orbital make-up of the electronic states", "method": {"name": "r²SCAN, with Löwdin's projections of the states", "program": "our DFT code", "known_error": "In our tests on 61 crystals, our DFT code and VASP agreed within 0.05 eV on a centre and 1 point on a share nine times in ten, but another choice of orbitals often changes a share by 10 to 60% of itself, and typically moves a centre by 0.1 eV, or by 0.3 for an early metal's d and 0.7 for a metal's p."}, "notes": ["Our DFT code projects the states on free atoms' orbitals, made orthogonal by Löwdin's method, and our own script averages over energy, so counts and shares are approximate.", "A shell's centre is the mean energy of the middle 80% of its filled states, over all its element's atoms, and its marks are the means around their 10% and 90% points. Its count includes its share of the bonds, so a formally empty shell has one too.", "Energies are from the Fermi level, and states are counted down to −12 eV, or −17 for Ta 5d. A shell may have gaps between its marks, so its centre is a mean and needn't be a level. Weight in a distant band can pull a mark far out, and the centre too.", "Densities of states are of both spins, and are converged to about 5%, except beside narrow peaks and in dips. Those at the Fermi level are averaged over about 0.1 eV, so beside a steep edge they take in its tail.", "The rest of the states lies in shells that aren't named, such as most elements' outer s, or in no orbital, as between the atoms. Most metals' empty p shells aren't projected on, so their neighbours' counts and shares take in part of that weight.", "These states are calculated without spin–orbit coupling, which would split Ta 5d."], "structure": {"origin_choice": 2, "cell": {"a": 4.542, "b": 5.441, "c": 4.709}, "sites": [["Ta", "2a", 0.25, 0.25, 0.1565], ["Pd", "4e", 0.25, 0.5017, 0.6739], ["Cu", "2b", 0.25, 0.75, 0.1716]], "relaxed_in": "r²SCAN", "starting_structure": "a calculated one, made by putting other elements into a structure from the Materials Project or the Crystallography Open Database and relaxing it with the learned potential PET-OMat"}, "values": {"filled_shells": {"Ta 5d": {"electrons_per_atom": 3.9, "centre_eV": -3.17, "lower_mark_eV": -5.9, "upper_mark_eV": -0.5}, "Pd 4d": {"electrons_per_atom": 9.2, "centre_eV": -4.02, "lower_mark_eV": -5.8, "upper_mark_eV": -2.1}, "Cu 3d": {"electrons_per_atom": 9.7, "centre_eV": -3.33, "lower_mark_eV": -4.9, "upper_mark_eV": -2.2}}, "states_at_the_fermi_level_per_eV_per_atom": 0.48, "mean_states_per_eV_per_atom_in_ranges_from_the_fermi_level": {"−1.5 to 0 eV": 0.43, "−0.3 to 0 eV": 0.41, "0 to 0.3 eV": 0.54, "0 to 1.5 eV": 0.57}, "shares_at_the_fermi_level_percent": {"Ta 5d": 51, "Pd 4d": 21, "Cu 3d": 6, "the rest": 22}, "states_at_the_fermi_level_per_eV_per_atom_of_its_element": {"Ta 5d": 0.97, "Pd 4d": 0.2, "Cu 3d": 0.11}}, "ground_state": {"method": "r²SCAN", "program": "our DFT code", "energy_above_hull_meV_per_atom": 22, "magnetic_order": "none"}, "notes_on_the_results": {"notes": ["Within 1.5 eV of the Fermi level the density of states, per eV and atom and averaged over about 0.1 eV, is highest (0.84) at the upper end of that range. Within 1.5 eV of the Fermi level it is lowest (0.36) at +0.80 eV."]}, "run_times": {"this_property": ["Our DFT code, r²SCAN single point with density of states (8 atoms, 448 k-points, 2,520-point k-mesh for the density of states): 24 s on 16 vCPUs (AMD EPYC)."]}}